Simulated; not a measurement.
{"formula": "Ba2Mg2Sb2O", "space_group": "P6_3/mmc", "property": "infrared spectrum", "method": {"name": "r²SCAN+rVV10, from the harmonic vibrations at Γ and the Born charges, with the response to a field in r²SCAN", "program": "dft", "known_error": "In our tests of r²SCAN on 200 measured infrared and Raman lines of 41 crystals, half of the frequencies were within 1.6% and nine in ten within 7%, soft ones worst, but no intensity was compared with a measurement."}, "notes": ["By symmetry, the optical modes are 2A1g + 2E1g + 4E2g, seen in Raman spectra alone; 4A2u + 4E1u, seen in infrared spectra alone; and 4B1g + 3B2u + 3E2u, seen in neither.", "Only a few kinds of bond are examined in naming a mode's motion, so it may also stretch others.", "The lines are at their harmonic, transverse frequencies. Stability away from Γ wasn't calculated. Intensities are areas, averaged over directions and for a mole of the formula as it's written. A relative one has the largest as 100, and is null where symmetry forbids the line. Brackets give the direction of the field that is absorbed. Only the main shares of the kinetic energy are given.", "The values leave out spin–orbit coupling.", "The remaining notes are on the crystal's structure and ground state.", "Without spin–orbit coupling, a narrow gap in r²SCAN+rVV10 of a compound of Sb, Te, Hg or Tl can be too wide as well as too narrow.", "With spin–orbit coupling a gap in r²SCAN+rVV10 is usually too narrow, so it needn't be nearer the real one than the gap without."], "values": {"infrared_active_lines": 8, "strongest_line_cm-1": 269, "its_intensity_km_per_mol": 1783, "total_intensity_km_per_mol": 3368, "highest_polar_longitudinal_frequency_cm-1": 638, "lines": [{"frequency_cm-1": 40, "symmetry": "E2g", "relative_intensity": null, "raman_active": true, "kinetic_energy": "Ba 49%, Sb 37%"}, {"frequency_cm-1": 46, "symmetry": "E2u", "relative_intensity": null, "raman_active": false, "kinetic_energy": "Ba 59%, Sb 38%"}, {"frequency_cm-1": 56, "symmetry": "B1g", "relative_intensity": null, "raman_active": false, "kinetic_energy": "Ba 43%, Sb 43%"}, {"frequency_cm-1": 66, "symmetry": "B2u", "relative_intensity": null, "raman_active": false, "kinetic_energy": "Sb 56%, Ba 43%"}, {"frequency_cm-1": 70, "symmetry": "E1u (⊥ c)", "relative_intensity": 0, "raman_active": false, "kinetic_energy": "Ba 98%"}, {"frequency_cm-1": 80, "symmetry": "E1g", "relative_intensity": null, "raman_active": true, "kinetic_energy": "Sb 91%"}, {"frequency_cm-1": 92, "symmetry": "E2u", "relative_intensity": null, "raman_active": false, "kinetic_energy": "Sb 54%, Ba 41%"}, {"frequency_cm-1": 94, "symmetry": "E2g", "relative_intensity": null, "raman_active": true, "kinetic_energy": "Sb 52%, Ba 47%"}, {"frequency_cm-1": 97, "symmetry": "A2u (∥ c)", "relative_intensity": 8, "raman_active": false, "kinetic_energy": "Ba 55%, Sb 45%"}, {"frequency_cm-1": 98, "symmetry": "E1u (⊥ c)", "relative_intensity": 23, "raman_active": false, "kinetic_energy": "Ba 51%, Sb 48%"}, {"frequency_cm-1": 99, "symmetry": "A1g", "relative_intensity": null, "raman_active": true, "kinetic_energy": "Sb 99%"}, {"frequency_cm-1": 112, "symmetry": "A2u (∥ c)", "relative_intensity": 3, "raman_active": false, "kinetic_energy": "Ba 90%"}, {"frequency_cm-1": 117, "symmetry": "B1g", "relative_intensity": null, "raman_active": false, "kinetic_energy": "Sb 52%, Ba 47%"}, {"frequency_cm-1": 130, "symmetry": "B2u", "relative_intensity": null, "raman_active": false, "kinetic_energy": "Ba 57%, Sb 43%"}, {"frequency_cm-1": 204, "symmetry": "B1g", "relative_intensity": null, "raman_active": false, "kinetic_energy": "Mg 69%, O 17%", "motion": "shifts Mg₂O groups"}, {"frequency_cm-1": 205, "symmetry": "A2u (∥ c)", "relative_intensity": 0, "raman_active": false, "kinetic_energy": "Mg 69%, O 18%", "motion": "shifts Mg₂O groups"}, {"frequency_cm-1": 224, "symmetry": "E1u (⊥ c)", "relative_intensity": 1, "raman_active": false, "kinetic_energy": "O 58%, Mg 30%", "motion": "shifts Mg₂O groups"}, {"frequency_cm-1": 224, "symmetry": "E2g", "relative_intensity": null, "raman_active": true, "kinetic_energy": "O 58%, Mg 30%", "motion": "shifts Mg₂O groups"}, {"frequency_cm-1": 251, "symmetry": "E2u", "relative_intensity": null, "raman_active": false, "kinetic_energy": "Mg 92%", "motion": "turns Mg₂O groups"}, {"frequency_cm-1": 251, "symmetry": "E1g", "relative_intensity": null, "raman_active": true, "kinetic_energy": "Mg 91%", "motion": "turns Mg₂O groups"}, {"frequency_cm-1": 269, "symmetry": "E1u (⊥ c)", "relative_intensity": 100, "raman_active": false, "kinetic_energy": "Mg 59%, O 38%", "motion": "bends Mg₂O groups"}, {"frequency_cm-1": 270, "symmetry": "E2g", "relative_intensity": null, "raman_active": true, "kinetic_energy": "Mg 59%, O 38%", "motion": "bends Mg₂O groups"}, {"frequency_cm-1": 344, "symmetry": "A1g", "relative_intensity": null, "raman_active": true, "kinetic_energy": "Mg 99%", "motion": "stretches Mg–O symmetrically"}, {"frequency_cm-1": 345, "symmetry": "B2u", "relative_intensity": null, "raman_active": false, "kinetic_energy": "Mg 99%", "motion": "stretches Mg–O symmetrically"}, {"frequency_cm-1": 606, "symmetry": "A2u (∥ c)", "relative_intensity": 54, "raman_active": false, "kinetic_energy": "O 78%, Mg 21%", "motion": "stretches Mg–O antisymmetrically"}, {"frequency_cm-1": 637, "symmetry": "B1g", "relative_intensity": null, "raman_active": false, "kinetic_energy": "O 79%, Mg 21%", "motion": "stretches Mg–O antisymmetrically"}]}, "structure": {"cell": {"a": 4.773, "c": 20.07}, "sites": [["Ba", "2a", 0, 0, 0], ["Ba", "2b", 0, 0, 0.25], ["Mg", "4f", "1/3", "2/3", 0.1523], ["Sb", "4f", "1/3", "2/3", 0.6116], ["O", "2c", "1/3", "2/3", 0.25]], "relaxed_in": "r²SCAN+rVV10", "starting_structure": "a calculated one from the Open Quantum Materials Database"}, "ground_state": {"method": "r²SCAN+rVV10", "program": "dft", "energy_above_hull_meV_per_atom": 78, "magnetic_order": "none"}, "notes_on_the_results": {"notes": ["The Born charges, as means over directions and each element's atoms, are 2.61 for Ba, 1.91 for Mg, −3.00 for Sb and −3.04 for O. A line's dipole needn't follow from the mean Born charges, since their principal values run from 1.43 to 2.15 for Mg and from −3.39 to −2.21 for Sb."]}, "run_times": {"this_property": ["r²SCAN+rVV10 finite-difference Γ-point phonons with their ground state (14 atoms, 72 k-points): 48 s on 16 vCPUs (AMD EPYC).", "r²SCAN DFPT permittivity and Born charges with their ground state (14 atoms, 72 k-points, 243-point k-mesh for the density and further k-points of its own for the field's response): 93 s on 16 vCPUs (Intel Xeon).", "Together these used 38 vCPU-minutes."]}}